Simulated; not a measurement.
{"formula": "LaIn3", "space_group": "Pm-3m", "property": "relaxed structure and ground state", "method": {"name": "PBE0", "program": "dft", "in_general": "The crystal is relaxed with density functional theory in a plane-wave PAW code, using PBE0, a hybrid functional with a quarter of exact exchange, with spin. DFT starts from a learned potential's guess (PET-MAD or PET-OMat) where that lies near the starting structure, and from the starting structure too where the guess goes far. A few collinear magnetic orders are tried wherever a moment survives, and the relaxation keeps the starting symmetry unless such an order lowers it. All this is at 0 K, for perfectly ordered crystals, without zero-point energy, spin–orbit coupling, a Hubbard U or long-range dispersion forces. Here r²SCAN relaxes each crystal first and searches its magnetic orders. PBE0 then relaxes it again on a coarser k-mesh, and its energy is corrected to the usual mesh by the change that r²SCAN shows between the two. In HSE06, where we tested it, that leaves an error of about 2 meV per atom in an insulator, and up to 20 in a metal. Where both functionals give a crystal no moments and a gap of over 0.15 eV, and r²SCAN shows that the coarser mesh displaces its structure, that is corrected in the same way."}, "notes": ["PBE0 began from r²SCAN's result, and ran on a coarser k-mesh. Its energy is corrected to the usual mesh by the change that r²SCAN shows between the two, which in a metal leaves it uncertain by 5 to 20 meV per atom."], "values": {"volume_Å3_per_atom": 26.96, "density_g_per_cm3": 7.44, "formation_energy_eV_per_atom": -0.601, "band_gap_eV": 0.0, "magnetic_order": "none"}, "structure": {"cell": {"a": 4.76}, "sites": [["La", "1a", 0, 0, 0], ["In", "3c", 0, 0.5, 0.5]], "relaxed_in": "PBE0", "starting_structure": "a calculated one from the Materials Project", "before_relaxation": {"space_group": "Pm-3m", "cell": {"a": 4.774}, "sites": [["La", "1a", 0, 0, 0], ["In", "3c", 0, 0.5, 0.5]]}}, "notes_on_the_results": {"notes": ["Relaxed LaIn₃: space group Pm-3m, 4 atoms in the primitive cell, 26.96 Å³ per atom, 7.44 g/cm³", "Neighbours: La has 12 In at 3.37 Å [cuboctahedron]. In has 4 La at 3.37 Å and 8 In at 3.37 Å [cuboctahedron].", "Formation energy: −0.601 eV per atom, from double hcp La (space group P6_3/mmc) and tetragonal In (space group I4/mmm).", "Magnetism: no moments. No lower state with moments came from a search in r²SCAN.", "r²SCAN had relaxed the crystal to 27.08 Å³ per atom.", "Band gap (PBE0): none, so it is a metal."]}, "run_times": {"this_calculation": ["r²SCAN single point, 10 runs: from 3 s (4 atoms, 500 k-points, light settings) to 11 s (8 atoms, 250 k-points, spin-polarised, light settings) on 4 vCPUs, summing to 59 s.", "r²SCAN relaxation, 2 runs (4 atoms, 4 steps): 5 s (500 k-points) and 14 s (2,048 k-points) on 4 vCPUs.", "PBE0 relaxation (4 atoms, 256 k-points, 3 steps): 37 s on 16 vCPUs (AMD EPYC).", "Together these used 15 vCPU-minutes."]}}